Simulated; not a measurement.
{"formula": "GaAl3", "space_group": "Pmmm", "property": "electric field gradients and quadrupole couplings", "method": {"name": "r²SCAN", "program": "dft", "known_error": "In our tests on 74 crystals, 83 quadrupole couplings of various elements lay typically 10% from the measured ones, and within 25% four times in five, though small ones can be far off."}, "notes": ["The gradients are for atoms at rest. Vzz is the tensor's principal value of largest size. A coupling is the size of eQVzz/h, for the isotope's tabulated quadrupole moment Q (Stone, IAEA, INDC(NDS)-0833, 2021). A site's number counts its element's sites in the structure's order."], "caution": "Some of these results are doubtful; see the notes after them.", "values": {"sites": {"Ga": {"Vzz_1e21_V_per_m2": 2.21, "asymmetry": 0.1, "isotope": "69Ga", "quadrupole_coupling_size_MHz": 9.13, "highest_NQR_line_MHz": 4.57}, "Al1": {"Vzz_1e21_V_per_m2": 0.65, "asymmetry": 0.03, "Vzz_axis": "along c (towards a neighbouring Ga)", "isotope": "27Al", "quadrupole_coupling_size_MHz": 2.32, "highest_NQR_line_MHz": 0.694}, "Al2": {"Vzz_1e21_V_per_m2": 0.3, "asymmetry": 0.46, "Vzz_axis": "along b", "isotope": "27Al", "quadrupole_coupling_size_MHz": 1.05, "highest_NQR_line_MHz": 0.302}}}, "structure": {"cell": {"a": 2.853, "b": 4.014, "c": 5.648}, "sites": [["Ga", "1a", 0, 0, 0], ["Al", "1c", 0, 0, 0.5], ["Al", "2t", 0.5, 0.5, 0.2524]], "relaxed_in": "r²SCAN", "starting_structure": "a calculated one from the Alexandria database"}, "ground_state": {"method": "r²SCAN", "program": "dft", "energy_above_hull_meV_per_atom": 53, "magnetic_order": "none"}, "notes_on_the_results": {"notes": ["By Löwdin's projections, Al1's p orbital along the axis of Vzz holds 0.65 electrons, and the two across it 0.69 each on average; Al2's p orbital along the axis of Vzz holds 0.64 electrons, and the two across it 0.66 each on average. These counts move charge from anions to cations, so they compare only between sites with like neighbours, and to about 0.03 electron. In our tests an imbalance of under 0.2 electron followed the gradient poorly.", "At Ga, a coarser mesh of k-points may change the gradient by up to a quarter, or by 0.04 × 10²¹ V/m² where it is small."]}, "run_times": {"this_property": ["r²SCAN single point with electric field gradients, 2 runs (4 atoms): 8 s (6,000 k-points) and 11 s (15,120 k-points) on 16 vCPUs (AMD EPYC).", "r²SCAN single point (4 atoms, 3,240 k-points): 15 s on 4 vCPUs (AMD EPYC).", "Together these used 6.1 vCPU-minutes."]}}